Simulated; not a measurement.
{"formula": "Co5Ni3", "space_group": "Cmmm", "property": "magnetocrystalline anisotropy and orbital moments", "method": {"name": "r²SCAN with spin–orbit coupling, in the projected form, by second variation, summed by tetrahedra, without the spins' canting", "program": "dft", "known_error": "On 20 ferromagnetic metals in our tests, given their measured structures and orders, it had the measured easy direction for 16 and the anisotropy constant within a factor of two for 10, but another order can reverse its sign. r²SCAN has no unique form for spins that can tilt. On 60 random magnets with small cells, in the DFT code but with smearing, older PAW data and coarser k-meshes, the spin–orbit part in its multicollinear form, which we trust less, differed from the projected form's by a median of 21%, and had the other sign for 6."}, "notes": ["The anisotropy field is 2K/M, the magnetic hardness is √(K/μ₀M²), and the bound on the energy product is for a coercivity as large as that field.", "The anisotropy is for 0 K, and includes the dipolar energy. We haven't tested the orbital moments against measurements.", "An element's sites are numbered as they come in the structure.", "The remaining notes are on the crystal's structure and ground state.", "r²SCAN puts the magnetic metals Cr, Fe and Co too low in energy beside many of their compounds, so one that has been made can seem unstable, most of all where that element is among its competing phases.", "r²SCAN can give a metal moments that are too large, or that the real one lacks, and can choose the wrong order."], "values": {"anisotropy_constant_MJ_per_m3": 0.32, "anisotropy_energy_meV_per_magnetic_atom": 0.021, "easy_axis": "b", "hard_axis": "c", "direction_is_clear_of_the_k_point_error": true, "anisotropy_field_T": 0.52, "magnetic_hardness_parameter": 0.41, "bound_on_the_energy_product_kJ_per_m3": 429, "spin_magnetisation_T": 1.56, "orbital_moments_μB": {"spins along b": {"Co1": 0.069, "Co2": 0.08, "Co3": 0.08, "Ni1": 0.05, "Ni2": 0.043}, "spins along a": {"Co1": 0.073, "Co2": 0.077, "Co3": 0.079, "Ni1": 0.046, "Ni2": 0.037}}}, "structure": {"cell": {"a": 6.932, "b": 7.09, "c": 3.466}, "sites": [["Co", "2a", 0, 0, 0], ["Co", "4e", 0.25, 0.25, 0], ["Co", "4j", 0, 0.2476, 0.5], ["Ni", "2b", 0.5, 0, 0], ["Ni", "4h", 0.2541, 0, 0.5]], "relaxed_in": "r²SCAN", "starting_structure": "a calculated one from the Alexandria database"}, "ground_state": {"method": "r²SCAN", "program": "dft", "energy_above_hull_meV_per_atom": 20, "magnetic_order": "ferromagnetic"}, "notes_on_the_results": {"notes": ["Spin–orbit coupling is added to the collinear state by second variation. In r²SCAN the spin moments within atomic spheres are Co1 1.93, Co2 2.01, Co3 2.02, Ni1 0.81, Ni2 0.72 μB. The magnetic atoms are taken to be those of Co1, Co2, Co3, Ni1 and Ni2.", "The easiest direction is b. Spins along a cost 0.0213 meV per magnetic atom more, and along c, the hardest, 0.0236. The barrier between the first two is K = 0.320 MJ/m³, to within about 0.040 from the k-points and how they are summed.", "In meV per magnetic atom, the energy along a less that along b is made of +0.0228 from spin–orbit coupling in second variation with smearing, +0.0020 from removing the smearing and −0.0036 from the dipolar fields between the atoms (without a sample's shape). Half the change in each element's spin–orbit energy is Co +0.0104, Ni +0.0121. That splits what two elements cause together equally between them, and would add up to the first part if second order were exact.", "Orbital moments are means over a site's atoms, projected on orthogonalised (Löwdin) atomic orbitals, in second variation, and positive where parallel to the atom's spin.", "The dipolar part is summed over the spin density of the run without spin–orbit coupling. It leaves out each atom's field on itself, taking an atom to be all the points that lie nearest to it.", "In its projected form, r²SCAN sees the spin density only along the direction that is being tested, so a tilt of the spins away from that direction has no exchange field. Symmetry lets the spins cant when they lie along some of these directions. The projected form leaves out the energy of that canting, which can exceed the whole anisotropy, and reverse its sign.", "The finest k-mesh has 3,456 points. The directions' energies are summed on it by tetrahedra, which have no smearing but converge more slowly with the k-mesh. The density, the spin and orbital moments and the elements' shares have a Gaussian smearing of 0.1 eV. The PAW data and the cutoff, of 561 eV, are the defaults of the DFT code."]}, "run_times": {"this_property": ["r²SCAN single point (8 atoms, 432 k-points, spin-polarised): 61 s on 4 vCPUs (Intel Xeon).", "NumPy and SciPy, dipolar sum over the spin density: 6 s on 4 vCPUs (Intel Xeon).", "r²SCAN single point with force-theorem magnetic anisotropy, continued from the converged state (8 atoms, 432 k-points, 3,456-point k-mesh for the non-self-consistent bands, spin-polarised): 7.6 min on 4 vCPUs (Intel Xeon).", "Together these used 35 vCPU-minutes."]}}